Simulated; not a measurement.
{"formula": "EuSn", "space_group": "Cmcm", "property": "Mössbauer parameters", "of": {"nucleus": "119Sn"}, "method": {"name": "r²SCAN", "program": "dft", "known_error": "In our tests its isomer shifts missed 27 measured ones by 0.12 mm/s on average, and its splittings were typically a quarter off, and too large for tin(II)."}, "notes": ["The parameters are for atoms at rest. Velocities are for the γ ray of 23.87 keV. The splitting has the sign of eQVzz, for the excited level's tabulated quadrupole moment Q of −132 mb (Stone, IAEA, INDC(NDS)-0833, 2021).", "The hyperfine field rests on the calculated magnetic order, leaves out its orbital and dipolar parts, and isn't given as a value. At Sb in Pd₂MnSb it was 15% too large (Phys. Rev. C 13, OSTI 7362589).", "The isomer shift is against CaSnO₃ or SnO₂, from the density at the nucleus by a straight line that is fitted to the measured shifts of 27 sites. How well it ranks similar crystals hasn't been tested.", "Spin–orbit coupling is left out, which can move the gradients at and beside Eu and Sn. In our tests it moved some heavy elements' by next to nothing, and Bi's in Bi₂Se₃ by over half.", "The gradients are those of the magnetic state, whose order, uneven filling of the orbitals or slight distortion can give a site a gradient or an asymmetry that the structure's symmetry forbids.", "The remaining notes are on the crystal's structure and ground state.", "r²SCAN puts Eu's filled 4f levels too high, which narrows the gap of a compound of divalent Eu or closes it, and its volume can be 5% too small.", "r²SCAN can choose the wrong magnetic order in a metal."], "caution": "The crystal's structure or ground state is in some doubt; see the notes after the results.", "values": {"sites": {"Sn": {"isomer_shift_mm_per_s": 1.97, "quadrupole_splitting_mm_per_s": 1.5, "Vzz_1e21_V_per_m2": -17.3, "asymmetry": 0.51, "Vzz_axis": "along a", "contact_hyperfine_field_T": null}}}, "structure": {"cell": {"a": 4.908, "b": 11.827, "c": 4.443}, "sites": [["Eu", "4c", 0, 0.1352, 0.25], ["Sn", "4c", 0, 0.4185, 0.25]], "relaxed_in": "r²SCAN", "starting_structure": "a calculated one from the Materials Project"}, "ground_state": {"method": "r²SCAN", "program": "dft", "energy_above_hull_meV_per_atom": 0, "magnetic_order": "ferromagnetic"}, "notes_on_the_results": {"notes": ["At Sn the calculation gives a contact hyperfine field of −24.5 T, counted as positive along the crystal's net spin moment.", "By Löwdin's projections, Sn's valence shell holds 1.32 s and 2.91 p electrons, of which the p orbital along the axis of Vzz holds 1.14 electrons, and the two across it 0.88 each on average. These counts move charge from anions to cations, so they compare only between sites with like neighbours, and to about 0.03 electron. In our tests such counts followed large changes of a gradient, but not always those of about 10%. In a few test crystals an s electron was worth about +3.6 mm/s of shift, and a p electron −0.4.", "The remaining notes are on the crystal's structure and ground state.", "Spin–orbit coupling takes the ground state's density of states at the Fermi level from 0.68 to 1.29 per eV per atom. So large a change may come from a sharp peak, and is then unreliable."]}, "run_times": {"this_property": ["r²SCAN single point with electric field gradients, 2 runs (4 atoms, spin-polarised): 53 s (3,234 k-points) and 3.0 min (8,064 k-points) on 16 vCPUs (AMD EPYC).", "r²SCAN single point (4 atoms, 1,600 k-points, spin-polarised): 47 s on 16 vCPUs (AMD EPYC).", "Together these used 75 vCPU-minutes."]}}